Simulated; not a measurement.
{"formula": "BN", "space_group": "R3m", "property": "spin–orbit splittings at the band edges", "method": {"name": "r²SCAN with spin–orbit coupling", "program": "dft", "known_error": "In our tests on 11 semiconductors with no atom heavier than tellurium, r²SCAN's split-off energies were typically 5% under the measured ones (in Carrier and Wei, arXiv:cond-mat/0403409), while its gaps are usually too narrow, and its spin splittings have had only one test against measurement (Sakano et al., arXiv:1205.3005)."}, "notes": ["The bands, and so the gap, were made self-consistent with spin–orbit coupling, with no atom moved.", "Coordinates of k are in the reciprocal axes of the conventional cell.", "The remaining notes are on the crystal's structure and ground state.", "The gap in r²SCAN+rVV10 is typically 20 to 30% too narrow, by our tests."], "structure": {"cell": {"a": 2.5, "c": 9.76}, "sites": [["B", "3a", 0, 0, 0], ["N", "3a", 0, 0, 0.333]], "relaxed_in": "r²SCAN+rVV10", "starting_structure": "a calculated one from the Materials Project"}, "values": {"r²SCAN_gap_without_the_coupling_eV": 4.65, "r²SCAN_gap_with_the_coupling_eV": 4.65, "valence_top_at": "near k = (0.31, 0.31, 0.02)", "conduction_bottom_at": "zone-boundary point k = (0, 0.5, 1)", "valence_spin_splitting_meV": 0, "conduction_spin_splitting_meV": 0, "conduction_spin_splitting_coefficient_α_eV_Å": "under 0.05"}, "measured": ["Measured: optical gap 5.95 eV (3-layer polytype, 8 K, micro-photoluminescence)."], "ground_state": {"method": "r²SCAN+rVV10", "program": "dft", "energy_above_hull_meV_per_atom": 0, "magnetic_order": "none"}, "notes_on_the_results": {"notes": ["Without the coupling, neither edge is a threefold level that lies clear of the other bands, so no split-off energy is given.", "Spins at the valence edge: the band's two branches lie within 1 meV of each other. The edge is a valley away from the k-points at which time reversal makes them meet, so it has no linear coefficient.", "Spins at the conduction edge: the band's two branches lie within 1 meV of each other. Near the zone-boundary point k = (0, 0.5, 1) they have no splitting that is linear in k, or one with a coefficient under 0.05 eV Å.", "The remaining notes are on the crystal's structure and ground state.", "The crystal's relaxation began in space group P1 with 2 atoms in the primitive cell, and ended within 0.03 Å of the higher symmetry of space group R3m."]}, "run_times": {"this_property": ["r²SCAN single point, 2 runs (2 atoms): 5 s (486 k-points) and 6 s (2,250 k-points) on 4 vCPUs (Intel Xeon).", "r²SCAN single point with band energies, 3 runs (2 atoms, 486 k-points): from 5 s (bands at 60 k-points) to 7 s (bands at 775 k-points) on 4 vCPUs (Intel Xeon), summing to 17 s.", "r²SCAN+SOC single point with band energies (2 atoms, 486 k-points, with a search for the band edges over many further k-points): 10 s on 4 vCPUs (Intel Xeon).", "Together these used 2.5 vCPU-minutes."]}}